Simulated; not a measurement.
{"material": "AlN with Sc on 50% of the cation sites, with the dopants in quasi-random arrangement 4, stress-free", "series": ["AlN with 24 Sc on cation sites, in a cell of 48 formula units, stress-free: the dopants' arrangement changes", "AlN with n Sc on cation sites, in a cell of 48 formula units, with the dopants in quasi-random arrangement 4, stress-free: the number n changes"], "method": "Plane-wave PAW DFT in our DFT code, with static nuclei, in a neutral periodic cell of 48 formula units, Al24Sc24N48. Structures were searched with the learned potential PET-MAD, which also proposed the steps, and relaxed on r²SCAN+rVV10's forces at the k-point (¼, ¼, ¼). Values in r²SCAN, PBEsol and LDA are each relaxed again in that functional, on its own lattice, and HSE06's are single points on the r²SCAN+rVV10 structures. Energies, gaps and charges are taken on four k-points that include Γ, after a search for lower electronic states, which also tries spin in the main method, and in the others if the gap is narrow. A gap is between the last filled and the first empty level there, a defect's included. The smooth cutoff is centred at 570 eV, or 510 eV in HSE06. The cell's size and c/a are free, and it keeps its hexagonal shape. The cations are in one fixed quasi-random arrangement. Coordinations are Hoppe's effective ones, with their weighted bond lengths. The dopants' and vacancies' sites aren't searched again in the reversed state, so it can differ in energy. Uniform reversal is a climbing elastic band on which the columns of atoms along c are held in step. The atoms are otherwise free. A barrier is its top over the starting state. That top wasn't tested for a second unstable direction, so a lower way may lie beside it. The polarisation is half the charge that a reversal moves along c, by Berry phases. Those phases, and the images' and the reversed state's energies, are at (¼, ¼, ¼). The steepest slope is the field along c at which the band's own path would run downhill throughout. Nothing is relaxed in a field, so it only estimates the intrinsic coercive field. Real films switch by nuclei and moving walls, at lower fields. The free path holds no atoms, and its barrier depends on the cell's size. It was searched with PET-MAD, on which its way between the saddles rests. The other methods have only the saddle that is highest in the main one.", "known_errors": ["The checks against measurements give mean differences, for r²SCAN+rVV10 unless another method is named. Our marks were set beforehand. A value's is in brackets, and changes between compositions or stresses have to be within 50% of their size, with 80% going the right way.", "The polarisation, against the remanent one of AlScN, AlBN, AlYN, AlGdN, GaScN and ZnMgO films: 7% off on 15 values (mark 10%); the changes are 37% off; 6 of 6 go the right way. This met our marks.", "The steepest slope of a uniform reversal's energy against its polarisation, in stress-free cells, against alloy films' coercive fields: 4.0 times as large on 9 values (mark 50%). This missed our marks. In clamped AlScN it's 6 times. Films switch by nuclei and moving walls.", "That slope's relative changes, against those of coercive fields: the changes are 39% off; 12 of 14 go the right way. This met our marks.", "Barriers have no measured values. Other dopants weren't checked, nor the effects of vacancies.", "VASP's r²SCAN+rVV10 differs by 1% on 6 barriers (of 228 meV per formula unit on average).", "In undoped crystals, on 24 barriers (of 409 meV per formula unit on average), the differences from the RPA are 3% for r²SCAN+rVV10, 4% for r²SCAN, 8% for PBEsol, 4% for LDA and 2% for HSE06.", "The free path is searched twice, the second time harder, and the lower sound one is kept. ", "Our DFT code warns that the Berry phases' mesh is coarse, but 2×2×4 k-points changed 7 polarisations by 0.2% at most.", "Another quasi-random arrangement of the dopants changed 12 uniform barriers by 4% on average, and 19 meV per formula unit at most."], "doubts": ["Some of these results are doubtful; see the notes after them."], "starting_state": {"r²SCAN+rVV10": {"a_A": 3.382, "c_A": 4.822, "c_over_a": 1.426, "mean_u": 0.4201, "least_and_most_buckling_of_a_column_A": [0.22, 0.53], "volume_per_cation_site_A3": 23.88, "by_element": {"Al": {"coordination": 3.9, "bond_A": 1.915, "bader_charge_e": 2.49}, "Sc": {"coordination": 4.1, "bond_A": 2.095, "bader_charge_e": 1.88}, "N": {"coordination": 3.8, "bond_A": 1.984, "bader_charge_e": -2.19}}}, "gap_eV": {"r²SCAN+rVV10": 2.95, "HSE06": 3.76}}, "uniform_reversal": {"by the layered hexagonal structure": {"motion": "Each buckled layer flattens, and buckles the other way.", "barrier_meV_per_formula_unit": {"r²SCAN+rVV10": 21.1, "r²SCAN": 29.2, "HSE06": 20.5}, "polarisation_uC_per_cm2": {"r²SCAN+rVV10": 81.6, "r²SCAN": 86.7, "PBEsol": 56.2}, "steepest_slope_as_a_field_there_and_back_MV_per_cm": {"r²SCAN+rVV10": [4.6, 4.8], "r²SCAN": [5.5, 5.7]}, "reversed_state's_energy_meV_per_formula_unit": {"r²SCAN+rVV10": -1.2, "r²SCAN": -1.3, "PBEsol": -1.1}, "no_field": "In PBEsol the band takes another way, or is too irregular for one.", "r²SCAN+rVV10": {"anions'_mean_travel_against_the_cations_A": 0.775, "effective_charge_of_an_anion_over_that_travel_e": -3.14, "images": {"charge_switched_uC_per_cm2": [0.0, 7.3, 15.3, 24.9, 37.3, 49.3, 82.6, 112.9, 126.7, 138.9, 148.5, 156.7, 163.2], "energy_meV_per_formula_unit": [0.0, 2.2, 7.3, 13.5, 18.9, 20.5, 16.9, 20.5, 18.4, 12.5, 5.8, 0.6, -1.2], "largest_force_left_eV_per_A": 0.04}}, "top": {"r²SCAN+rVV10": {"a_A": 3.472, "c_A": 4.437, "c_over_a": 1.278, "mean_u": 0.5292, "least_and_most_buckling_of_a_column_A": [-0.18, -0.07], "volume_per_cation_site_A3": 23.16, "by_element": {"Al": {"coordination": 4.1, "bond_A": 1.959, "bader_charge_e": 2.5}, "Sc": {"coordination": 4.7, "bond_A": 2.121, "bader_charge_e": 1.88}, "N": {"coordination": 4.3, "bond_A": 2.03, "bader_charge_e": -2.19}}}, "gap_eV": {"r²SCAN+rVV10": 1.7, "HSE06": 2.49}}}}, "lowest_free_path_found": {"search": "PET-MAD relaxed 10 paths, towards 1 reversed state. The one that was kept, by its r²SCAN+rVV10 top, began as the route by the layered hexagonal structure, taken as a moving front. It has 4 high summits in PET-MAD, of which r²SCAN+rVV10 refined 1.", "barrier_meV_per_formula_unit": {"r²SCAN+rVV10": 17.0, "r²SCAN": 25.1, "HSE06": 16.2}, "r²SCAN+rVV10": {"barrier_eV_per_cell": 0.82, "barrier_over_the_lowest_uniform_one": 0.81, "columns_at_the_top": {"under a fifth of the way": 0, "on their way": 24, "over four fifths of the way": 0}}, "top": {"r²SCAN+rVV10": {"a_A": 3.491, "c_A": 4.363, "c_over_a": 1.25, "mean_u": 0.4944, "least_and_most_buckling_of_a_column_A": [-0.1, 0.16], "volume_per_cation_site_A3": 23.03, "by_element": {"Al": {"coordination": 4.4, "bond_A": 1.981, "bader_charge_e": 2.5}, "Sc": {"coordination": 4.8, "bond_A": 2.127, "bader_charge_e": 1.88}, "N": {"coordination": 4.5, "bond_A": 2.046, "bader_charge_e": -2.19}}}, "gap_eV": {"r²SCAN+rVV10": 1.52, "HSE06": 2.31}}}, "changes": {"from": "AlN with Sc on 50% of the cation sites, stress-free", "the barrier to uniform reversal by the layered hexagonal structure, in meV per formula unit": {"r²SCAN+rVV10": 4.0, "r²SCAN": 4.3, "HSE06": 4.0, "methods_agree_on_the_sign": "yes among these, but the wurtzite phase isn't kept in LDA and PBEsol", "note": "The other case's record lists a doubt on this."}, "the barrier on the lowest free path found, in meV per formula unit": {"r²SCAN+rVV10": 4.2, "HSE06": 4.0, "methods_agree_on_the_sign": "yes among these, but the wurtzite phase isn't kept in LDA and PBEsol, and there is no value in r²SCAN", "note": "In the other case the free path's top may not be its true saddle. Its record lists a further doubt on this."}, "the polarisation that reverses by the layered hexagonal structure, in μC/cm²": {"r²SCAN+rVV10": 2.3, "r²SCAN": 0.8, "methods_agree_on_the_sign": "yes among these, but the wurtzite phase isn't kept in LDA and PBEsol", "note": "The other case's record lists a doubt on this."}}, "r²SCAN+rVV10_structure_at_the_top_by_the_layered_hexagonal_structure": {"cell_A": [[10.416, 0.0, 0.0], [0.0, 12.027, 0.0], [0.0, 0.0, 8.873]], "fractional_positions": {"Al": "0.9947 0.9955 0.9614; 0.0024 0.1600 0.2254; 0.1635 0.4226 0.2178; 0.9985 0.9996 0.4788; 0.9978 0.1606 0.7157; 0.1596 0.7582 0.9645; 0.0056 0.6740 0.2143; 0.1603 0.9159 0.2129; 0.9933 0.6751 0.7257; 0.1554 0.9187 0.7270; 0.4974 0.2508 0.4694; 0.3300 0.1604 0.7153; 0.5075 0.7522 0.9672; 0.3254 0.6751 0.2182; 0.3320 0.5060 0.4652; 0.5015 0.7433 0.4733; 0.5055 0.9084 0.7207; 0.6711 0.9898 0.9629; 0.8345 0.2440 0.4708; 0.8402 0.4159 0.7163; 0.8349 0.7580 0.9656; 0.8372 0.7543 0.4745; 0.6757 0.6751 0.7178; 0.8374 0.9130 0.7179", "Sc": "0.1602 0.2438 0.9740; 0.1600 0.2519 0.4762; 0.1673 0.4175 0.7288; 0.9980 0.5109 0.9734; 0.0035 0.5086 0.4759; 0.1620 0.7544 0.4780; 0.3317 0.9903 0.9690; 0.4966 0.2443 0.9766; 0.3254 0.1622 0.2312; 0.4964 0.4201 0.2284; 0.3286 0.9925 0.4809; 0.4970 0.4165 0.7231; 0.3313 0.5107 0.9843; 0.4975 0.9073 0.2238; 0.3350 0.6758 0.7286; 0.8381 0.2421 0.9747; 0.6684 0.1590 0.2279; 0.8428 0.4119 0.2303; 0.6681 0.9914 0.4831; 0.6666 0.1643 0.7227; 0.6736 0.5063 0.9697; 0.6726 0.6727 0.2272; 0.8456 0.9168 0.2253; 0.6711 0.5022 0.4799", "N": "0.0153 0.0044 0.2446; 0.1517 0.2590 0.2361; 0.9868 0.1574 0.4902; 0.1779 0.4249 0.4876; 0.9938 0.0005 0.7357; 0.1637 0.2351 0.7315; 0.9994 0.1478 0.9909; 0.1646 0.4181 0.9871; 0.0123 0.5139 0.2339; 0.1634 0.7555 0.2320; 0.9891 0.6763 0.4968; 0.1519 0.9230 0.5010; 0.9913 0.5104 0.7342; 0.1531 0.7580 0.7403; 0.9978 0.6847 0.9825; 0.1494 0.9142 0.9785; 0.3203 0.9869 0.2354; 0.4971 0.2485 0.2400; 0.3397 0.1682 0.4866; 0.4889 0.4152 0.4829; 0.3334 0.9946 0.7329; 0.4862 0.2423 0.7337; 0.3287 0.1590 0.9898; 0.5015 0.4193 0.9864; 0.3185 0.5118 0.2356; 0.4891 0.7382 0.2401; 0.3419 0.6639 0.4862; 0.4980 0.8996 0.4946; 0.3331 0.5065 0.7428; 0.5153 0.7508 0.7396; 0.3311 0.6894 0.9886; 0.5137 0.9094 0.9795; 0.6685 0.9901 0.2431; 0.8454 0.2380 0.2417; 0.6644 0.1747 0.4851; 0.8399 0.4037 0.4880; 0.6698 0.9864 0.7333; 0.8452 0.2537 0.7331; 0.6668 0.1487 0.9819; 0.8375 0.4140 0.9893; 0.6721 0.5012 0.2406; 0.8507 0.7475 0.2416; 0.6720 0.6803 0.4912; 0.8459 0.9116 0.4933; 0.6812 0.5071 0.7303; 0.8345 0.7542 0.7381; 0.6733 0.6814 0.9835; 0.8351 0.9168 0.9799"}}, "notes_on_the_results": {"doubts": ["In LDA, the wurtzite phase flattened into the non-polar layered structure. It ended with a mean buckling of -0.01 Å, 24 columns flat, and its atoms 0.12 Å rms sideways from their sites.", "In PBEsol the band by the layered hexagonal structure settled on another way than in r²SCAN+rVV10, so its top (0.5 meV per formula unit) isn't counted as this route's barrier.", "The structure found as the free path's top lies no higher than an end of its path in PBEsol (-5.6 meV per formula unit), so it's no top there, and isn't given as a barrier.", "The free path's top lies at 0.23 eV a cell in PET-MAD and 0.77 in r²SCAN+rVV10, where an atom has moved 0.05 Å from the path. So the search is a poor guide here, and it wasn't tested that this saddle still joins the two states."]}, "run_times": ["one route's r²SCAN+rVV10 relaxations and elastic bands in our DFT code, with starts and steps from PET-MAD (96 atoms): 1,047 s on 8 vCPUs (Intel Xeon).", "a search for paths with PET-MAD, and its r²SCAN+rVV10 saddles in our DFT code, 2 runs (96 atoms): 3,744 to 9,621 s each on 8 vCPUs (AMD EPYC).", "r²SCAN+rVV10 single points in our DFT code, with a search for lower electronic states and Bader charges (96 atoms): 1,086 s on 8 vCPUs (Intel Xeon).", "the phases, bands and saddle relaxed again in r²SCAN, in our DFT code, with steps from PET-MAD (96 atoms): 844 s on 8 vCPUs (Intel Xeon).", "r²SCAN single points in our DFT code, with a search for lower electronic states (96 atoms): 529 s on 8 vCPUs (AMD EPYC).", "the phases, bands and saddle relaxed again in PBEsol, in our DFT code, with steps from PET-MAD (96 atoms): 768 s on 8 vCPUs (Intel Xeon).", "PBEsol single points in our DFT code, with a search for lower electronic states (96 atoms): 247 s on 8 vCPUs (Intel Xeon).", "the phases, bands and saddle relaxed again in LDA, in our DFT code, with steps from PET-MAD (96 atoms): 435 s on 8 vCPUs (Intel Xeon).", "LDA single points in our DFT code, with a search for lower electronic states (96 atoms): 283 s on 8 vCPUs (Intel Xeon).", "HSE06 single points in our DFT code, with a search for lower electronic states (96 atoms): 54 s on one H100.", "r²SCAN+rVV10 single points in our DFT code, with a search for lower electronic states and Berry phases (96 atoms): 811 s on 8 vCPUs (AMD EPYC).", "r²SCAN single points in our DFT code, with a search for lower electronic states and Berry phases (96 atoms): 385 s on 8 vCPUs (AMD EPYC).", "PBEsol single points in our DFT code, with a search for lower electronic states and Berry phases (96 atoms): 353 s on 8 vCPUs (Intel Xeon)."]}